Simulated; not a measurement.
{"formula": "As2SeS2", "space_group": "P2_1/c", "property": "point defect", "of": {"defect": "S vacancy", "site": ["S", "4e", 0.3688, 0.6313, 0.3831]}, "method": {"name": "r²SCAN+rVV10 supercell at one k-point, searched from several starting structures in PBEsol, corrected for its size, and set against HSE06's band edges", "program": "VASP 6.6.1, with our DFT code for the band edges and the permittivity, and pydefect 0.10.1 for the correction", "known_error": "Seven anion vacancies' levels were 0.6 eV from measured ones on average; formation energies were 0.5 eV off for Schottky and Frenkel pairs, nearly all in halides, and a like calculation of neutral oxygen vacancies was 0.8 eV off."}, "notes": ["The remaining notes are on the crystal's structure and ground state.", "The gap in r²SCAN+rVV10 is typically 20 to 30% too narrow, by our tests."], "caution": "Some of these results are doubtful; see the notes after them.", "structure": {"cell": {"a": 4.483, "b": 9.458, "c": 11.921, "beta": 107.48}, "sites": [["As", "4e", 0.053, 0.1288, 0.2785], ["As", "4e", 0.2881, 0.673, 0.9833], ["Se", "4e", 0.1802, 0.0825, 0.6633], ["S", "4e", 0.0602, 0.7044, 0.5987], ["S", "4e", 0.3688, 0.6313, 0.3831]], "relaxed_in": "r²SCAN+rVV10", "starting_structure": "a calculated one from the Alexandria database"}, "values": {"host_band_gap_eV": 1.79, "stable_charges": [2, 0], "further_charges_may_be_stable": true, "transition_levels": [{"charges": "+2/0", "above_valence_band_eV": 0.44, "below_conduction_band_eV": 1.35}], "formation_energy_with_fermi_level_at_valence_band_top_eV": {"+2": 0.02, "+1": 0.49, "0": 0.9}, "formation_energy_with_fermi_level_in_mid_gap_eV": 0.9, "growth_for_these_energies": {"favours_the_defect": "most", "chemical_potentials_from_elements_at_0_K_eV": {"S": -0.21}, "in_equilibrium_with": ["the phases into which the crystal would decompose, in its place", "solid As₂S₃ from the Materials Project", "solid As₄S₄ from the Materials Project"]}, "opposite_growth": {"chemical_potentials_from_elements_at_0_K_eV": {"S": -0.05}, "in_equilibrium_with": ["the phases into which the crystal would decompose, in its place", "elemental Se", "solid As₂S₃ from the Materials Project", "solid As₂Se₂S from our own calculations"], "adds_to_formation_energy_eV": 0.16}, "capture_of_a_carrier": {"charge_before": 2, "captures": "electron", "zero_phonon_line_eV": 1.32, "relaxation_energy_eV": 0.27, "mean_phonon_energy_meV": 24, "huang_rhys_factor": 11.2, "classical_barrier_to_nonradiative_capture_eV": 1.01, "emission_peak_if_radiative_eV": 1.05, "emission_width_at_300_K_eV": 0.29}}, "ground_state": {"method": "r²SCAN+rVV10", "program": "our DFT code", "energy_above_hull_meV_per_atom": 20, "magnetic_order": "none"}, "notes_on_the_results": {"notes": ["Charges from +2 to 0 were calculated, in a supercell of 60 atoms whose images lie 9.5 Å apart. There, at one mean-value k-point, away from Γ, VASP relaxed eight defect structures with PBEsol, and then, with r²SCAN+rVV10, the best at each charge that the defect held. A relaxation stops, often at its first step in the second functional, once it is predicted to gain under 4 meV more in the first or 8 meV in the second, and that gain is counted. One that runs out of steps may have up to 50 meV left. The size correction (after Kumagai and Oba) uses a static permittivity of 7.8 to 15.4 by axis. Of two sites it is on the one that is lowest at a charge of +2, by 0.05 eV in PBEsol. Its other charges were started only there, and on another site its levels may differ.", "Aligned by the mean electrostatic potential, HSE06's valence-band top lies 0.31 eV below r²SCAN+rVV10's, and its conduction-band bottom 0.25 eV above r²SCAN+rVV10's, whose gap is 1.23 eV with the supercell's settings. Unless it is said below, a deep level stays put while those edges move, so its depth changes by that edge's shift.", "The level (+2/0) takes more than one electron at once, but there the charge +1 lies 0.03 eV higher, so near that a negative U isn't shown.", "At a charge of +2, its 2 nearest As (at first 2.26 to 2.29 Å away) move by 0.5 to 0.8 Å outwards. At a charge of 0, its 2 nearest As (at first 2.26 to 2.29 Å away) move by up to 0.7 Å inwards.", "These energies put the crystal 12 meV per atom above its competing phases of other formulas, which is within the functional's error, so it is taken as level with them, which narrows the chemical potentials' range or fixes them.", "At a charge of +2 the defect can capture an electron from the conduction-band bottom, which frees 1.32 eV. The atoms then move, by 4.2 amu^½ Å in mass-weighted distance, and give 0.27 eV to phonons, so the emission peaks at 1.05 eV. Of that relaxation, 0.02 eV is the correction for the cell's size, mostly for the ions' polarisation beyond it. The motion and its forces are only those within the cell. By the forces that set off that motion, the phonons' mean energy is 24 meV, and so the Huang–Rhys factor is 11. That makes the band 0.19 eV wide at half its height in the cold, and 0.29 eV at 300 K. The two states' parabolas cross 1.0 eV up, which is the classical barrier to capture without light. Any error in HSE06's gap passes into these energies. This capture is at the level (+2/+1), 0.47 eV above the valence-band top and 1.32 eV below the conduction-band bottom. That isn't among the levels above, since the state at a charge of +1 misses being stable by 0.03 eV where it comes nearest. In that state, with one unpaired electron and 75% of the atoms' spin on two As, one Se and one S, its 2 nearest As (at first 2.26 to 2.29 Å away) move by 0.4 to 0.9 Å outwards. Stiff modes rule the phonons' mean energy, so the Huang–Rhys factor is a lower bound. In our tests in GaN, this method's emission peaks were 0.15 to 0.9 eV too low.", "No run was made at a negative charge, since the search stops where PBEsol shows no level of the defect's own for more electrons, so such a state isn't ruled out.", "A separate search, for the crystal's doping limits, found this defect lower, with a formation energy at the valence-band top of 4.02 eV at a charge of −2, though perhaps on another site. So a stable charge or a level may be missing or wrong here.", "The remaining notes are on the crystal's structure and ground state.", "The crystal lies 20 meV per atom above another structure of this formula, one from our own calculations in space group P2_1/c too but with its atoms arranged differently."]}, "run_times": {"this_property": ["Our DFT code, r²SCAN single point, 2 runs (20 atoms): 12 s (20 k-points) and 32 s (84 k-points) on 4 vCPUs (Intel Xeon 6975P-C).", "Our DFT code, r²SCAN single point with band energies, 2 runs (20 atoms, 20 k-points): 24 s (bands at 19 k-points) and 32 s (bands at 63 k-points) on 4 vCPUs.", "Our DFT code, r²SCAN single point with band energies (20 atoms, 48 k-points, bands at 4 k-points): 7 s on 16 vCPUs (AMD EPYC).", "Our DFT code, HSE06 single point with band energies (20 atoms, 45 k-points, bands at 2 k-points): 4.6 min on 32 vCPUs (AMD EPYC).", "Our DFT code, r²SCAN DFPT Γ-point phonons, permittivity and Born charges with their ground state (20 atoms, 48 k-points, further k-points of its own for the field's response): 8 s on one H100 GPU.", "pydefect, finite-size charge corrections, 9 runs: 2 to 3 s each on 4 vCPUs (Intel Xeon), summing to 24 s.", "Its runs, timed or not, include those on the perfect crystal, and any on an element, but not those behind its hull of competing phases."]}}